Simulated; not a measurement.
{"formula": "IrGeP", "space_group": "Pmn2_1", "property": "refractive index and optical absorption", "method": {"name": "r²SCAN by independent particles, moved to HSE06's gap, without excitons, local fields, phonons or spin–orbit coupling", "program": "dft", "known_error": "In our tests on 54 crystals with direct gaps over 1.2 eV, it missed the refractive index measured below the gap by 3% on average, while Abbe numbers were about a quarter too high, and absorption near the edge was often only half the measured."}, "notes": ["If p, d or f levels of Ir form a band edge, spin–orbit coupling mixes them, which can brighten a weak or forbidden transition, though not one that parity forbids.", "The onsets share the error of HSE06's gap. In our tests on nine compounds of Pd, Pt or Ir without moments, none an oxide, fluoride or chloride, HSE06 missed the measured gap by 0.3 eV on average, either way.", "Coordinates of k are in the reciprocal axes of the conventional cell."], "caution": "Some of these results are doubtful; see the notes after them.", "values": {"refractive_index_at_long_wavelengths": 4.2, "electronic_permittivity": 17.7, "refractive_index_at_589_nm": 4.41, "refractive_index_at_589_nm_by_polarisation": {"along a": 4.27, "along b": 4.8, "along c": 4.16}, "birefringence_at_long_wavelengths": 0.587, "birefringence_at_589_nm": 0.639, "abbe_number": null, "onset_of_direct_absorption_at_1_per_μm_eV": 1.12, "onset_above_band_gap_eV": 0.64, "onset_of_direct_absorption_at_10_per_μm_eV": 1.42, "direct_absorption_at_589_nm_per_μm": 17, "efficiency_of_an_ideal_solar_cell_0.5_μm_thick_by_direct_absorption_percent": 8.7}, "structure": {"cell": {"a": 2.904, "b": 5.388, "c": 6.101}, "sites": [["Ir", "2a", 0, 0.2265, 0], ["Ge", "2a", 0, 0.4099, 0.3724], ["P", "2a", 0, 0.0816, 0.6323]], "relaxed_in": "r²SCAN", "starting_structure": "a calculated one from the Alexandria database"}, "ground_state": {"method": "r²SCAN", "program": "dft", "energy_above_hull_meV_per_atom": 10, "magnetic_order": "none"}, "notes_on_the_results": {"notes": ["Every transition is moved up by 0.39 eV, which makes the least direct gap 1.07 eV, as in HSE06. The band gap in HSE06 is 0.48 eV, and without phonons nothing is absorbed between the two.", "The transition across r²SCAN's least direct gap, at the zone-boundary point k = (0.5, 0, 0.5), is weak: its Kane energy 2|p|²/m is 0.58 eV, as a mean over polarisations (1.2 along a, 0.00 along b and 0.58 along c). Several states lie at each end, and the Kane energy is summed over those at one end. The first transition at that point whose mean Kane energy is 1 eV or more lies 0.88 eV higher.", "The polarisations' onsets lie close together: their spread, from where one reaches 1 per μm to where all do, is 0.04 eV.", "Up to 8 eV, the mean ε₂, smoothed, has peaks of 10 at 1.6 eV and 24 at 4.3 eV.", "Light of 589 nm lies above the direct gap, so the index there is the real part of a complex one, which we haven't tested and which can change fast with the wavelength. The mean index rises by 0.1309 from 656 to 486 nm, for an Abbe number of 26.1, which doesn't count, since the crystal absorbs at or near those wavelengths.", "Sunlight (AM1.5G) offers 66.8 mA/cm² above the band gap of 0.48 eV, of which a film 500 nm thick on a mirror, with no reflection at its front, absorbs 43.1 by direct transitions. With only the radiative loss of a perfect absorber with that gap, a film's efficiency would be 8.7%. With so indirect a gap a real film also absorbs with a phonon's help, as silicon does, and could be far more efficient.", "The remaining notes are on the crystal's structure and ground state.", "In r²SCAN, a gap as narrow as this crystal's is often half the real one, or less."]}, "run_times": {"this_property": ["HSE06 single point with band energies (6 atoms, 225 k-points, bands at 7 k-points): 27 s on 16 vCPUs (AMD EPYC).", "r²SCAN single point with independent-particle optics, 2 runs (6 atoms, 360 k-points): 20 s (1 k-point for the optics, 19 empty bands) and 5.0 min (31 empty bands) on 4 vCPUs (AMD EPYC).", "Together these used 29 vCPU-minutes."]}}